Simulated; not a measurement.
{"formula": "TaNbNi4Ir2", "space_group": "Amm2", "property": "relaxed structure and formation energy", "method": {"name": "r²SCAN", "program": "dft", "known_error": "On alloys and other crystals with few anions or none in our tests, it missed measured formation enthalpies by 0.05 eV per atom and volumes by 1.5% on average. Its competing phases and elements may have used one too. Put on one zero, their energies agreed within 0.13 meV per atom in nine of ten, but about one magnetic run in fifty ended in another state."}, "notes": ["A learned potential took the relaxation's first steps, and DFT finished it. No distortion of lower symmetry was looked for, except any that an order of spins or orbitals brings, so the crystal may be unstable against one.", "The values with spin–orbit coupling rest on a further run, with no atom moved. All the others leave it out.", "The hull is built from a list of measured and predicted phases of these elements, in the same method. Most of those were relaxed by a learned potential and then loosely by DFT, which in a few left the potential's cell as it was.", "In our tests the cohesive energies of 22 transition metals missed by 0.4 eV per atom on average, and a compound carries its elements' errors in proportion.", "The states at the Fermi level are averaged over about 0.1 eV.", "A label such as Ni1 counts that element's sites, in the structure's order.", "Our list of phases has no other structure of this formula, so none was compared."], "values": {"formation_energy_eV_per_atom": -0.451, "energy_above_hull_meV_per_atom": 15, "cohesive_energy_eV_per_atom": 6.36, "band_gap_eV": 0.0, "states_at_fermi_level_per_eV_per_atom": 0.32, "unenhanced_sommerfeld_coefficient_mJ_per_K2_per_mol_of_atoms": 0.75, "density_g_per_cm3": 14.12, "volume_Å3_per_atom": 13.12, "magnetic_order": "none", "formation_energy_with_spin_orbit_eV_per_atom": -0.454, "band_gap_with_spin_orbit_eV": 0.0, "states_at_fermi_level_with_spin_orbit_per_eV_per_atom": 0.31, "dimensions_of_bonding": 3, "is_polar": true, "nearest_neighbours_Å": {"Ni–Ir": 2.57, "Ni–Ni": 2.59, "Nb–Ni": 2.6, "Ta–Ir": 2.62}, "neighbours": {"Ta": "4 Ir (2 at 2.62 and 2 at 2.68 Å) and 8 Ni (4 at 2.65, 2 at 2.66 and 2 at 2.70 Å) [anticuboctahedron]", "Nb": "8 Ni (2 at 2.60, 2 at 2.64 and 4 at 2.70 Å) and 4 Ir at 2.67 Å [anticuboctahedron]", "Ni1": "4 Ir (2 at 2.57 and 2 at 2.72 Å), 4 Ni at 2.59 Å, 2 Nb at 2.64 Å and 2 Ta at 2.70 Å [anticuboctahedron]", "Ni2": "4 Ir at 2.61 Å, 4 Ni (2 at 2.62 and 2 at 2.68 Å), 2 Ta at 2.66 Å and 2 Nb at 2.70 Å [anticuboctahedron]", "Ni3": "6 Ni at 2.59 to 2.82 Å, 2 Nb at 2.60 and 2.70 Å, 2 Ir at 2.62 Å and 2 Ta at 2.65 Å [anticuboctahedron]", "Ir": "6 Ni at 2.57 to 2.72 Å, 2 Ir at 2.60 and 2.81 Å, 2 Ta at 2.62 and 2.68 Å and 2 Nb at 2.67 Å [anticuboctahedron]"}, "shortest_distances_of_other_pairs_Å": {"Ta–Nb": 3.68}, "lowest_mixture_of_other_formulas": [{"formula": "NbNi2Ir", "space_group": "Cmcm", "share_of_atoms": 0.5, "formation_energy_eV_per_atom": -0.436, "structure_is_from": "OQMD"}, {"formula": "TaNi2Ir", "space_group": "Cmcm", "share_of_atoms": 0.5, "formation_energy_eV_per_atom": -0.496, "structure_is_from": "OQMD"}], "energy_above_that_mixture_meV_per_atom": 15}, "structure": {"cell": {"a": 4.263, "b": 5.408, "c": 9.107}, "sites": [["Ta", "2a", 0, 0, 0], ["Nb", "2b", 0.5, 0, 0.3288], ["Ni", "2a", 0, 0, 0.4992], ["Ni", "2b", 0.5, 0, 0.8259], ["Ni", "4e", 0.5, 0.2392, 0.5759], ["Ir", "4d", 0, 0.2403, 0.743]], "relaxed_in": "r²SCAN", "before_relaxation": {"source": "a calculated one, made by putting other elements into a structure from the Materials Project or the Crystallography Open Database and relaxing it with the learned potential PET-OMat", "space_group": "Amm2", "cell": {"a": 4.29, "b": 5.444, "c": 9.206}, "sites": [["Ta", "2a", 0, 0, 0], ["Nb", "2b", 0.5, 0, 0.3303], ["Ni", "2a", 0, 0, 0.5015], ["Ni", "2b", 0.5, 0, 0.8289], ["Ni", "4e", 0.5, 0.2398, 0.5769], ["Ir", "4d", 0, 0.2412, 0.7441]]}}, "notes_on_the_results": {"notes": ["The formation energy is relative to bcc Ta, bcc Nb, ferromagnetic fcc Ni and fcc Ir.", "The relaxed crystal is itself among the listed phases, one from our own calculations.", "No lower state came from starting with parallel spins."]}, "run_times": {"relaxation_and_ground_state": ["r²SCAN single point, 5 runs (8 atoms): from 13 s (300 k-points, light settings) to 40 s (864 k-points) on 4 vCPUs (AMD EPYC), summing to 1.9 min.", "r²SCAN relaxation (8 atoms, 360 k-points, 7 steps): 15 s on 16 vCPUs (AMD EPYC).", "r²SCAN single point with band energies (8 atoms, 420 k-points, bands at 325 k-points): 20 s on 16 vCPUs (AMD EPYC).", "r²SCAN single point with density of states (8 atoms, 216 k-points, 1,728-point k-mesh for the density of states): 14 s on 16 vCPUs (AMD EPYC).", "r²SCAN+SOC single point with density of states (8 atoms, 216 k-points, 1,728-point k-mesh for the density of states): 51 s on 16 vCPUs (AMD EPYC).", "Together these used 34 vCPU-minutes."]}}